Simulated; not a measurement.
{"formula": "Zr3N", "space_group": "R-3c", "property": "orbital make-up of the electronic states", "method": {"name": "r²SCAN, with Löwdin's projections of the states", "program": "our DFT code", "known_error": "In our tests on 61 crystals, our DFT code and VASP agreed within 0.05 eV on a centre and 1 point on a share nine times in ten, but another choice of orbitals often changes a share by 10 to 60% of itself, and typically moves a centre by 0.1 eV, or by 0.3 for an early metal's d and 0.7 for a metal's p."}, "notes": ["Our DFT code projects the states on free atoms' orbitals, made orthogonal by Löwdin's method, and our own script averages over energy, so counts and shares are approximate.", "A shell's centre is the mean energy of the middle 80% of its filled states, over all its element's atoms, and its marks are the means around their 10% and 90% points. Its count includes its share of the bonds, so a formally empty shell has one too.", "What a shell has below the lowest energy that is counted, as in the 2s bands of N, O and F, is left out, so its count can be short.", "Energies are from the Fermi level, and states are counted down to −12 eV. A shell may have gaps between its marks, so its centre is a mean and needn't be a level. Weight in a distant band can pull a mark far out, and the centre too.", "Densities of states are of both spins, and are converged to about 5%, except beside narrow peaks and in dips. Those at the Fermi level are averaged over about 0.1 eV, so beside a steep edge they take in its tail.", "The rest of the states lies in shells that aren't named, such as most elements' outer s, or in no orbital, as between the atoms. Most metals' empty p shells aren't projected on, so their neighbours' counts and shares take in part of that weight."], "values": {"filled_shells": {"Zr 4d": {"electrons_per_atom": 2.8, "centre_eV": -1.62, "lower_mark_eV": -4.8, "upper_mark_eV": -0.3}, "N 2p": {"electrons_per_atom": 4.1, "centre_eV": -4.64, "lower_mark_eV": -5.5, "upper_mark_eV": -3.0}}, "states_at_the_fermi_level_per_eV_per_atom": 0.78, "mean_states_per_eV_per_atom_in_ranges_from_the_fermi_level": {"−1.5 to 0 eV": 0.97, "−0.3 to 0 eV": 0.87, "0 to 0.3 eV": 0.62, "0 to 1.5 eV": 0.73}, "shares_at_the_fermi_level_percent": {"Zr 4d": 85, "N 2p": 4, "the rest": 11}, "states_at_the_fermi_level_per_eV_per_atom_of_its_element": {"Zr 4d": 0.88, "N 2p": 0.13}}, "structure": {"cell": {"a": 5.672, "c": 15.718}, "sites": [["Zr", "18e", 0.3488, 0, 0.25], ["N", "6b", 0, 0, 0]], "relaxed_in": "r²SCAN", "starting_structure": "a calculated one, made by putting other elements into a structure from the Materials Project or the Crystallography Open Database and relaxing it with the learned potential PET-OMat"}, "ground_state": {"method": "r²SCAN", "program": "our DFT code", "energy_above_hull_meV_per_atom": 13, "magnetic_order": "none"}, "notes_on_the_results": {"notes": ["Within 1.5 eV of the Fermi level the density of states, per eV and atom and averaged over about 0.1 eV, is highest (1.18) at +1.00 eV. Within 1.5 eV of the Fermi level it is lowest (0.35) at +0.40 eV."]}, "run_times": {"this_property": ["Our DFT code, r²SCAN single point with density of states (8 atoms, 8×8×8 k-mesh, 14×14×14 k-mesh for the density of states): 12 s on 16 vCPUs (AMD EPYC)."]}}